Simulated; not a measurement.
{"material": "amorphous Si₇₂H₁₀C₉N₉ at 2.497 g/cm³", "family": "covalent amorphous films", "design": {"base": "Si", "second": "N", "second_percent": 9, "third": "C", "third_percent": 9, "fourth": "H", "fourth_percent": 10, "packing": 104}, "nominal_atomic_percent": {"C": 9.0, "H": 10.0, "N": 9.0, "Si": 72.0}, "method": "One cell of this glass, which learned potentials quenched from the melt and DFT then relaxed. One cell's values scatter about the glass's. Springs hindered gas molecules from forming while it was hot, and where there is Si they also hinder any O from bonding to C or H. The density is an input. So fast a quench leaves far more dangling bonds than a real film has, and the composition may really crystallise or unmix. VASP then calculated the cells in r²SCAN+rVV10 at one k-point, without spin. A cell counts as relaxed if no force is over 0.15 eV/Å. A learned potential proposes how the ions follow a strain or a field, and directions in which it slides are pinned. That can leave one cell's modulus a fifth too high. The moduli are Voigt's averages, an upper bound. Neighbours are counted within 0.4 Å of the sum of their covalent radii but not across four-membered rings, and their means are over the atoms other than hydrogen. The mean bond length averages each kind of bond's median, and leaves out bonds to hydrogen. The formation energy is from the elements' crystals and molecules, whose runs had their own cutoff and k-meshes, with no correction. The electrons' responses are plain r²SCAN's. The spectrum is of independent electrons on a finer mesh, with the empty bands raised by HSE06's shift. The index is at 633 nm, from ε∞ in a finite field, with that spectrum's dispersion. A defect's absorption can pull a cell's index below √ε∞.", "check_against_measurements": {"summary": "Against measurements on deposited films, at their measured densities, this method's mean error, and its root-mean-square error in a change, were: Young's modulus 15% high and 31% (9 cases, and 4 with no value); index 31% high and 76% (10 cases, and 7 with no value); dielectric constant κ 4% low and 23% (13 cases, and 1 with no value). Over amorphous materials of all sorts, they were 1% high and 2% for 50 bond lengths, and 1% high and 13% for 53 coordination numbers. The index did no better than predicting no change. No formation energy or thermal conductivity was compared.", "properties": {"Young's modulus": {"bar": "missed, with an error in a change of 31%, against a bar of 22% and 143% for predicting no change", "least_change_taken_as_resolved": "37%"}, "dielectric constant κ": {"bar": "missed, with an error in a change of 23%, against a bar of 15% and 40% for predicting no change", "least_change_taken_as_resolved": "27%"}, "mean bond length": {"bar": "missed, with an error in a change of 2.7% among films, against a bar of 2% and 22% for predicting no change", "least_change_taken_as_resolved": "4%"}, "mean coordination number": {"bar": "missed, with an error in a change of 13% (15% among films), against a bar of 10% and 69% for predicting no change", "least_change_taken_as_resolved": "17%"}}, "failed": {"refractive index": "an error in a change of 76%, against a bar of 3.5% and 18% for predicting no change"}}, "atoms_in_the_cell": {"C": 9, "H": 10, "N": 10, "Si": 76}, "density_g_per_cm3": 2.497, "youngs_modulus_gpa": 136.962, "mean_coordination": 3.895, "mean_bond_length_angstrom": 2.168, "formation_energy_ev_per_atom": 0.053, "pressure_gpa": 2.747, "bulk_modulus_gpa": 95.765, "shear_modulus_gpa": 54.28, "hse06_gap_between_levels_at_gamma_ev": 0.65, "failures": ["It gave no response to a field. Its ε∞ was very uneven or far too large, as a level in the gap can make it, and is left out."], "structure_from_the_learned_potential": {"cubic_cell_side_angstrom": 11.675, "positions_angstrom": {"C": [[9.631, 1.486, 2.625], [0.632, 11.648, 9.213], [0.493, 1.135, 8.167], [11.015, 4.169, 8.176], [9.688, 2.268, 11.267], [11.482, 0.05, 0.683], [10.216, 9.761, 10.665], [11.12, 2.415, 10.564], [0.188, 4.979, 9.15]], "H": [[11.216, 7.352, 11.171], [6.521, 1.498, 0.455], [11.436, 5.972, 9.333], [7.127, 3.975, 5.107], [11.369, 4.283, 7.153], [1.198, 5.111, 8.757], [9.982, 4.527, 8.19], [0.008, 6.507, 7.577], [9.832, 8.748, 10.518], [9.348, 6.565, 9.775]], "N": [[1.915, 4.167, 11.361], [6.79, 2.731, 9.92], [10.854, 4.898, 0.184], [4.333, 2.798, 11.641], [2.111, 1.318, 11.302], [6.564, 4.046, 0.762], [2.801, 3.008, 9.107], [9.211, 1.936, 8.496], [7.835, 0.119, 10.179], [0.314, 7.333, 7.055]], "Si": [[0.263, 2.654, 5.225], [7.765, 5.155, 0.21], [9.848, 9.539, 2.454], [4.25, 4.987, 4.765], [9.796, 0.842, 0.863], [2.824, 2.776, 10.813], [8.283, 4.049, 6.052], [1.189, 10.066, 3.713], [0.511, 0.888, 10.88], [8.543, 1.774, 6.891], [8.07, 6.808, 3.633], [2.586, 11.3, 8.878], [1.545, 6.578, 5.831], [10.404, 7.816, 6.124], [4.616, 2.737, 5.022], [6.616, 11.112, 9.111], [7.409, 9.03, 0.562], [11.17, 8.404, 3.971], [3.985, 2.521, 1.732], [0.707, 4.333, 2.74], [7.518, 9.103, 8.34], [0.842, 0.217, 2.233], [6.183, 10.632, 5.365], [9.065, 11.579, 3.491], [4.084, 5.971, 1.339], [3.878, 10.085, 5.039], [3.038, 4.42, 2.751], [1.909, 11.343, 5.508], [9.583, 11.58, 5.848], [6.029, 2.738, 11.472], [2.493, 1.745, 7.941], [6.96, 8.456, 4.891], [7.942, 6.058, 9.788], [10.881, 2.385, 8.722], [1.045, 8.484, 8.318], [5.691, 1.911, 3.151], [4.324, 7.874, 7.441], [11.292, 9.895, 0.54], [2.261, 7.648, 10.267], [0.001, 0.696, 6.432], [11.161, 10.127, 9.063], [2.767, 0.716, 1.153], [5.841, 5.853, 3.23], [9.555, 3.853, 0.639], [0.272, 4.125, 10.808], [3.881, 10.453, 0.611], [5.664, 9.744, 1.969], [6.833, 3.803, 2.482], [2.706, 9.694, 7.177], [0.316, 6.654, 2.534], [4.483, 10.556, 10.055], [2.434, 7.463, 2.0], [4.482, 8.236, 9.716], [4.941, 2.044, 7.157], [8.694, 10.798, 11.332], [5.04, 8.137, 3.597], [3.443, 5.778, 6.885], [5.936, 3.58, 8.596], [9.128, 3.321, 2.88], [9.621, 5.73, 5.096], [8.312, 1.796, 9.962], [6.557, 0.498, 7.072], [6.763, 7.982, 10.247], [6.544, 7.521, 6.938], [0.136, 4.958, 4.875], [3.786, 4.469, 8.9], [9.573, 9.717, 7.336], [1.91, 9.076, 0.419], [11.404, 2.09, 3.072], [2.476, 1.979, 5.556], [2.662, 8.158, 4.228], [7.203, 5.33, 7.71], [8.503, 7.117, 1.364], [2.994, 5.516, 10.929], [6.688, 11.476, 3.268], [10.706, 6.566, 0.652]]}}, "structure_relaxed_by_dft": {"cubic_cell_side_angstrom": 11.675, "positions_angstrom": {"C": [[9.653, 1.44, 2.704], [0.529, 0.01, 9.246], [0.348, 1.187, 8.181], [10.914, 4.229, 8.189], [9.614, 2.268, 11.326], [11.458, 0.073, 0.702], [10.173, 9.763, 10.702], [11.035, 2.435, 10.585], [0.162, 5.002, 9.129]], "H": [[11.175, 7.341, 11.107], [6.454, 1.439, 0.461], [11.471, 6.023, 9.315], [7.14, 4.152, 5.154], [11.178, 4.359, 7.136], [1.172, 5.082, 8.71], [9.89, 4.609, 8.299], [0.12, 6.504, 7.547], [9.79, 8.745, 10.558], [9.306, 6.624, 9.967]], "N": [[1.871, 4.148, 11.299], [6.737, 2.743, 9.97], [10.804, 4.897, 0.188], [4.301, 2.812, 11.607], [2.076, 1.326, 11.244], [6.555, 3.998, 0.841], [2.852, 2.993, 9.035], [9.073, 2.023, 8.516], [7.811, 0.112, 10.2], [0.4, 7.354, 7.038]], "Si": [[0.357, 2.714, 5.255], [7.722, 5.149, 0.274], [9.763, 9.457, 2.503], [4.308, 4.894, 4.727], [9.756, 0.83, 0.916], [2.806, 2.777, 10.762], [8.415, 4.105, 5.946], [1.192, 10.069, 3.632], [0.438, 0.919, 10.891], [8.355, 1.935, 6.926], [8.297, 6.875, 3.649], [2.499, 11.409, 8.927], [1.632, 6.669, 5.759], [10.498, 7.879, 6.111], [4.585, 2.638, 5.008], [6.638, 11.025, 9.147], [7.336, 8.978, 0.505], [11.249, 8.411, 3.931], [3.93, 2.569, 1.707], [0.846, 4.383, 2.707], [7.592, 9.014, 8.411], [0.866, 0.255, 2.222], [6.114, 10.46, 5.272], [8.996, 11.546, 3.545], [4.254, 6.123, 1.076], [4.107, 9.333, 5.802], [3.195, 4.604, 2.607], [1.454, 11.376, 5.481], [9.28, 11.622, 5.937], [5.99, 2.721, 11.523], [2.226, 1.781, 7.955], [7.002, 8.342, 4.874], [7.933, 6.031, 9.872], [10.76, 2.449, 8.747], [1.056, 8.544, 8.298], [5.626, 1.86, 3.107], [4.645, 7.633, 7.278], [11.259, 9.91, 0.578], [2.251, 7.656, 10.169], [11.389, 0.84, 6.442], [11.127, 10.129, 9.111], [2.764, 0.732, 1.094], [6.194, 5.723, 3.637], [9.504, 3.861, 0.703], [0.212, 4.137, 10.797], [3.852, 10.445, 0.545], [5.613, 9.675, 1.911], [6.864, 3.731, 2.552], [2.342, 10.054, 7.098], [0.38, 6.697, 2.436], [4.439, 10.555, 9.969], [2.504, 7.444, 1.858], [4.429, 8.26, 9.501], [5.726, 2.208, 6.92], [8.652, 10.772, 11.371], [5.198, 7.862, 3.385], [3.471, 5.704, 6.791], [5.984, 3.676, 8.661], [9.147, 3.307, 2.961], [9.792, 5.794, 5.093], [8.247, 1.808, 10.017], [6.587, 0.194, 7.037], [6.634, 7.905, 10.237], [6.862, 7.367, 6.948], [0.273, 4.982, 4.856], [3.774, 4.482, 8.829], [9.578, 9.714, 7.379], [1.872, 9.084, 0.346], [11.443, 2.123, 3.115], [2.494, 1.837, 5.632], [2.813, 8.253, 4.131], [7.442, 5.253, 7.766], [8.466, 7.126, 1.353], [2.919, 5.531, 10.891], [6.593, 11.419, 3.216], [10.68, 6.578, 0.611]]}}, "run_times": ["melt and quenches on learned NEPs in LAMMPS, and an anneal on PET-MAD-S 1.6, 6 runs (104 to 107 atoms): 4,168 to 5,359 s each on 4 vCPUs (AMD EPYC).", "r²SCAN+rVV10 relaxation in VASP, 6 runs (104 to 107 atoms): 588 to 1,382 s each on 16 vCPUs (AMD EPYC).", "r²SCAN response to a field in VASP, 4 runs (104 to 107 atoms): 1,885 to 2,429 s each on 16 vCPUs (AMD EPYC).", "r²SCAN+rVV10 force constants in VASP, 4 runs (104 to 107 atoms): 520 to 1,274 s each on 16 vCPUs (AMD EPYC, Intel Xeon).", "r²SCAN+rVV10 elastic constants in VASP, 6 runs (104 to 107 atoms): 613 to 1,808 s each on 16 vCPUs (AMD EPYC, Intel Xeon).", "HSE06 levels in VASP, 4 runs (104 to 107 atoms): 122 to 360 s each on 16 vCPUs (AMD EPYC, Intel Xeon).", "r²SCAN optical spectrum in VASP, 4 runs (104 to 107 atoms): 523 to 762 s each on 16 vCPUs (AMD EPYC)."]}